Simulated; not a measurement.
{"formula": "Sc3CoAl3Ge2", "space_group": "P-62m", "property": "electric field gradients and quadrupole couplings", "method": {"name": "r²SCAN", "program": "dft", "known_error": "In our tests on 74 crystals, 83 quadrupole couplings of various elements lay typically 10% from the measured ones, and within 25% four times in five, though small ones can be far off."}, "notes": ["The gradients are for atoms at rest. Vzz is the tensor's principal value of largest size. A coupling is the size of eQVzz/h, for the isotope's tabulated quadrupole moment Q (Stone, IAEA, INDC(NDS)-0833, 2021)."], "caution": "Some of these results are doubtful; see the notes after them.", "values": {"sites": {"Sc": {"Vzz_1e21_V_per_m2": 0.98, "asymmetry": 0.84, "isotope": "45Sc", "quadrupole_coupling_size_MHz": 5.24, "highest_NQR_line_MHz": 1.04}, "Co": {"Vzz_1e21_V_per_m2": 2.04, "asymmetry": 0.0, "isotope": "59Co", "quadrupole_coupling_size_MHz": 20.8, "highest_NQR_line_MHz": 4.45}, "Al": {"Vzz_1e21_V_per_m2": -2.39, "asymmetry": 0.3, "Vzz_axis": "along c", "isotope": "27Al", "quadrupole_coupling_size_MHz": 8.47, "highest_NQR_line_MHz": 2.5}, "Ge": {"Vzz_1e21_V_per_m2": -6.35, "asymmetry": 0.0, "isotope": "73Ge", "quadrupole_coupling_size_MHz": 30.1, "highest_NQR_line_MHz": 5.02}}}, "structure": {"cell": {"a": 6.627, "c": 3.97}, "sites": [["Sc", "3f", 0.4016, 0, 0], ["Co", "1a", 0, 0, 0], ["Al", "3g", 0.7681, 0, 0.5], ["Ge", "2d", "1/3", "2/3", 0.5]], "relaxed_in": "r²SCAN", "starting_structure": "a calculated one from the Open Quantum Materials Database"}, "ground_state": {"method": "r²SCAN", "program": "dft", "energy_above_hull_meV_per_atom": 0, "magnetic_order": "none"}, "notes_on_the_results": {"notes": ["By Löwdin's projections, Al's p orbital along the axis of Vzz holds 0.98 electrons, and the two across it 0.72 each on average. These counts move charge from anions to cations, so they compare only between sites with like neighbours, and to about 0.03 electron. In our tests such counts followed large changes of a gradient, but not always those of about 10%.", "At Sc, Co and Ge, a coarser mesh of k-points may change the gradient by up to a quarter, or by 0.04 × 10²¹ V/m² where it is small.", "Where the asymmetry is near 1, Vzz's sign and axis say little."]}, "run_times": {"this_property": ["r²SCAN single point with electric field gradients (9 atoms, 3,087 k-points): 18 s on 16 vCPUs (AMD EPYC).", "r²SCAN single point with electric field gradients (9 atoms, 1,600 k-points): 33 s on 4 vCPUs (AMD EPYC).", "r²SCAN single point (9 atoms, 832 k-points): 26 s on 4 vCPUs (AMD EPYC).", "Together these used 8.7 vCPU-minutes."]}}